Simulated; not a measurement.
{"formula": "Mo2S3", "space_group": "P2_1/m", "property": "relaxed structure and ground state", "method": {"name": "RPBE", "program": "dft", "in_general": "The crystal is relaxed with density functional theory in a plane-wave PAW code, using RPBE, a GGA functional, with spin. DFT starts from a learned potential's guess (PET-MAD or PET-OMat) where that lies near the starting structure, and from the starting structure too where the guess goes far. A few collinear magnetic orders are tried wherever a moment survives, and the relaxation keeps the starting symmetry unless such an order lowers it. All this is at 0 K, for perfectly ordered crystals, without zero-point energy, spin–orbit coupling, a Hubbard U or long-range dispersion forces."}, "structure": {"cell": {"a": 6.245, "b": 3.225, "c": 8.777, "beta": 103.19}, "sites": [["Mo", "2e", 0.1077, 0.25, 0.1265], ["Mo", "2e", 0.3149, 0.25, 0.5087], ["S", "2e", 0.5054, 0.25, 0.3053], ["S", "2e", 0.7307, 0.25, 0.0128], ["S", "2e", 0.9701, 0.25, 0.657]], "relaxed_in": "RPBE", "starting_structure": "a measured one from the Crystallography Open Database", "before_relaxation": {"space_group": "P2_1/m", "cell": {"a": 6.092, "b": 3.208, "c": 8.634, "beta": 102.43}, "sites": [["Mo", "2e", 0.108, 0.25, 0.132], ["Mo", "2e", 0.31, 0.25, 0.509], ["S", "2e", 0.505, 0.25, 0.303], ["S", "2e", 0.729, 0.25, 0.016], ["S", "2e", 0.963, 0.25, 0.661]]}}, "values": {"volume_Å3_per_atom": 17.21, "density_g_per_cm3": 5.56, "formation_energy_eV_per_atom": -0.6, "band_gap_eV": 0.0, "magnetic_order": "none"}, "measured": ["Measured at an unlisted temperature: a = 6.092 Å, b = 3.208 Å, c = 8.634 Å and β = 102.43° (Journal of Solid State Chemistry 2, 188, 1970; COD 1527605). The relaxed volume is 4.5% larger. In the measured cell, the relaxed fractional coordinates put every atom within 0.07 Å of its measured place."], "notes_on_the_results": {"notes": ["Relaxed Mo₂S₃: space group P2_1/m, 10 atoms in the primitive cell, 17.21 Å³ per atom, 5.56 g/cm³", "Neighbours: Mo1 has 6 S (1 at 2.34, 2 at 2.38 and 3 at 2.62 Å) and 5 Mo (2 at 2.82, 2 at 3.23 and 1 at 3.31 Å) [MoS₆ octahedron, uneven bonds, angles 76 to 107°]. Mo2 has 6 S at 2.36 to 2.76 Å and 5 Mo (2 at 2.85, 2 at 3.23 and 1 at 3.31 Å) [MoS₆ octahedron, uneven bonds, angles 76 to 106°]. S1 has 4 Mo (1 at 2.36, 2 at 2.39 and 1 at 2.62 Å). S2 has 3 Mo (1 at 2.34 and 2 at 2.38 Å). S3 has 5 Mo (2 at 2.59, 2 at 2.62 and 1 at 2.76 Å).", "Formation energy: −0.600 eV per atom, from bcc Mo (space group Im-3m) and orthorhombic S₈ (space group Fddd).", "Magnetism: no moments. No lower state came from starting with parallel or opposed spins.", "Band gap (RPBE): none, so it is a metal. The density of states at the Fermi level, averaged over about 0.1 eV, is 0.49 per eV per atom."]}, "run_times": {"this_calculation": ["RPBE single point, 11 runs (10 atoms): from 5 s (180 k-points, light settings) to 12 s (180 k-points, spin-polarised, light settings) on 4 vCPUs (AMD EPYC), summing to 98 s.", "RPBE single point, 2 runs (20 atoms, spin-polarised, light settings): 17 s (96 k-points) and 22 s (100 k-points) on 16 vCPUs (Intel Xeon).", "RPBE relaxation (10 atoms, 240 k-points, 8 steps): 6 s on 16 vCPUs (AMD EPYC).", "RPBE single point with band energies (10 atoms, 280 k-points, bands at 362 k-points): 13 s on 16 vCPUs (AMD EPYC).", "Together these used 22 vCPU-minutes."]}}